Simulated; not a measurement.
{"formula": "Ca2FePt3Ge4", "space_group": "P-4m2", "property": "Bader charges", "method": {"name": "r²SCAN, with Bader's analysis of the density", "program": "our DFT code", "known_error": "In our tests on over 100 crystals, our DFT code's and VASP's mean charges of an element differed by 0.01 e in the median, and by about 0.3 e at most, in perchlorates, where our DFT code's match a calculation with all the electrons."}, "notes": ["Sites are numbered by element in the order of the structure's list, and are given only where an element's atoms differ by 0.05 e or more.", "A Bader charge is not an oxidation state: in a salt it's usually smaller, and in an alloy it also counts how the atoms share the space.", "Our own script averages the atoms' charges, and gives any maximum of the density on a bond between two like atoms of a non-metal or metalloid to those atoms.", "Electrons between the atoms, as in an electride, count as an atom's unless the density has a maximum there.", "The values leave out spin–orbit coupling.", "The remaining notes are on the crystal's structure and ground state.", "r²SCAN puts the magnetic metals Cr, Fe and Co too low in energy beside many of their compounds, so one that has been made can seem unstable, most of all where that element is among its competing phases.", "r²SCAN can give a metal moments that are too large, or that the real one lacks, and can choose the wrong order."], "values": {"mean_charges_e": {"Ca": 1.45, "Fe": 0.36, "Pt": -1.25, "Ge": 0.12}, "charges_of_unlike_sites_e": {"Pt1": -1.14, "Pt2": -1.3, "Ge1": 0.41, "Ge2": 0.42, "Ge3": -0.16}, "mean_basin_volumes_Å3": {"Ca": 13.5, "Fe": 14.3, "Pt": 24.9, "Ge": 17.2}}, "structure": {"cell": {"a": 4.214, "c": 10.408}, "sites": [["Ca", "2g", 0, 0.5, 0.2478], ["Fe", "1a", 0, 0, 0], ["Pt", "1b", 0.5, 0.5, 0], ["Pt", "2g", 0, 0.5, 0.63], ["Ge", "1c", 0.5, 0.5, 0.5], ["Ge", "1d", 0, 0, 0.5], ["Ge", "2g", 0, 0.5, 0.8702]], "relaxed_in": "r²SCAN", "starting_structure": "a calculated one from the Alexandria database"}, "ground_state": {"method": "r²SCAN", "program": "our DFT code", "energy_above_hull_meV_per_atom": 38, "magnetic_order": "antiferromagnetic"}, "run_times": {"this_property": ["Our DFT code, r²SCAN single point with Bader charges (20 atoms, 288 k-points, spin-polarised): 2.6 min on 16 vCPUs (AMD EPYC)."]}}